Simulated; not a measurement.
{"formula": "CePtCd", "space_group": "P-62m", "property": "a calculation that gave no result", "of": {"calculation": "the vibrations' shifts with pressure"}, "method": {"name": "the vibrations' shifts with pressure, for the crystal as relaxed in r²SCAN", "program": "dft"}, "notes": ["The remaining notes are on the crystal's structure and ground state.", "r²SCAN leaves the 4f electron of trivalent Ce at the Fermi level, which can make an insulator a metal. A partly filled 4f shell has several states in r²SCAN, and a calculation can end in one that is up to 0.1 eV per atom above the lowest.", "r²SCAN can give a metal moments that are too large, or that the real one lacks, and can choose the wrong order."], "caution": "The crystal's structure or ground state is in some doubt; see the notes after the results.", "structure": {"cell": {"a": 7.679, "c": 4.069}, "sites": [["Ce", "3f", 0.4088, 0, 0], ["Pt", "1a", 0, 0, 0], ["Pt", "2d", "1/3", "2/3", 0.5], ["Cd", "3g", 0.7518, 0, 0.5]], "relaxed_in": "r²SCAN", "starting_structure": "a calculated one from the Materials Project"}, "ground_state": {"method": "r²SCAN", "program": "dft", "energy_above_hull_meV_per_atom": 0, "magnetic_order": "ferromagnetic", "kind_of_order_is_decided_in_this_method": false}, "notes_on_the_results": {"notes": ["The force constants of the relaxed, squeezed and stretched cells couldn't all be had. The electrons, or their response, did not reach self-consistency.", "The remaining notes are on the crystal's structure and ground state.", "The magnetic order is undecided, since the lowest states are too close to rank with confidence."]}, "run_times": {"this_calculation": ["r²SCAN relaxation in a fixed cell, with its SCF unconverged, 7 runs (18 atoms, 224 k-points, spin-polarised): 21 to 25 min each on 16 vCPUs (AMD EPYC), summing to 2.8 h.", "r²SCAN relaxation in a fixed cell, 7 runs (18 atoms, 224 k-points, spin-polarised): from 54 min (1 step) to 1.8 h (4 steps) on 32 vCPUs, summing to 9.5 h.", "r²SCAN finite-difference Γ-point phonons with their ground state, with its SCF unconverged, 2 runs (18 atoms, 224 k-points, spin-polarised): 29 to 65 min each on 16 vCPUs (Intel Xeon).", "Together these used 374 vCPU-hours."]}}